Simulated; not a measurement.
{"formula": "SnP2N4", "space_group": "Cmm2", "property": "lattice thermal conductivity", "of": {"temperature_K": 300}, "method": {"name": "the phonons' Boltzmann equation with three-phonon, four-phonon and isotope scattering, and wave-like tunnelling between branches, on forces from r²SCAN", "program": "The DFT code, phono3py 4.13 and FourPhonon 1.3, with our own scripts for the force constants", "known_error": "In our test of r²SCAN near 300 K on 44 crystals that are bonded in three dimensions, it lay typically 13% above single crystals' measured values and 50% above polycrystals', and one in ten was off by a factor of 2."}, "notes": ["The conductivity is a mean over directions, for the perfect lattice as it is at 0 K, whether or not that survives to this temperature.", "The force constants were fitted to the forces in 70 randomly displaced supercells, with Born charges found by perturbation theory with r²SCAN.", "The strongest bonds set the cubic forces' share, which says little of a loosely held atom.", "The carriers' medians are weighted by the heat that each mode carries, and that of the free path needn't be the product of the other two. These medians follow whichever modes still carry the heat, so more scattering can raise them.", "Branches are counted from the lowest at each wavevector.", "The phonons' mesh has 90 wavevectors, and a listed mode's share of the heat is that of all its equivalent wavevectors together. The modes nearest Γ also stand for the longer waves that the mesh misses, so their shares, and those of the lowest frequencies, depend on the mesh.", "Tunnelling between branches is in the conductivity, and is left out of the shares of the heat and of the medians.", "The crystal is taken as perfectly ordered, and any mixing of its elements on one kind of site, as in a solid solution, would usually lower the conductivity, and greatly if their masses differ widely.", "An element's sites are numbered in the order in which the structure lists them.", "Wavevectors q are in the reciprocal axes of the conventional cell.", "The values leave out spin–orbit coupling.", "The remaining notes are on the crystal's structure and ground state.", "The gap in r²SCAN is typically 20 to 30% too narrow, by our tests."], "structure": {"cell": {"a": 11.743, "b": 11.845, "c": 8.249}, "sites": [["Sn", "4d", 0.1478, 0, 0], ["Sn", "4e", 0, 0.1492, 0.2921], ["Sn", "4e", 0, 0.349, 0.7813], ["P", "4c", 0.25, 0.25, 0.3981], ["P", "4c", 0.25, 0.25, 0.8948], ["P", "8f", 0.124, 0.3778, 0.1465], ["P", "8f", 0.1284, 0.1237, 0.6404], ["N", "4d", 0.1421, 0, 0.7278], ["N", "4d", 0.3571, 0, 0.2188], ["N", "4e", 0, 0.1443, 0.5646], ["N", "4e", 0, 0.3536, 0.0592], ["N", "8f", 0.1364, 0.2158, 0.7915], ["N", "8f", 0.1377, 0.2791, 0.2833], ["N", "8f", 0.2168, 0.1399, 0.4991], ["N", "8f", 0.2179, 0.3633, 0.9974]], "relaxed_in": "r²SCAN", "starting_structure": "a calculated one from the Open Quantum Materials Database"}, "values": {"conductivity_W_per_m_K": 13, "conductivity_by_axis_W_per_m_K": {"a": 13, "b": 12, "c": 14}, "isotopically_pure_conductivity_W_per_m_K": 13, "conductivity_in_100_nm_grains_W_per_m_K": 4.3, "conductivity_by_axis_within_one_100_nm_grain_W_per_m_K": {"a": 4.5, "b": 4.2, "c": 4.2}, "frequency_below_which_heat_is_carried_in_100_nm_grains_cm-1": {"50%": 70, "90%": 367}, "percent_of_heat_by_the_lowest_three_branches_in_100_nm_grains": 63, "lattice_thermal_diffusivity_mm2_per_s": 7.1, "isochoric_heat_capacity_MJ_per_m3_K": 1.8, "heat_carriers": {"median_free_path_nm": 270, "median_speed_km_per_s": 3.6, "median_lifetime_ps": 62, "percent_of_heat_capacity_that_carries_half_the_heat": 0.38}, "frequency_below_which_heat_is_carried_cm-1": {"50%": 52, "90%": 140}, "percent_of_heat_by_frequency_cm-1": {"0 to 50": 48, "50 to 100": 40, "100 to 150": 2, "150 to 200": 1, "200 to 250": 1, "250 to 300": 1, "300 to 350": 2, "over 350": 4}, "percent_of_heat_by_branch": {"1": 31, "2": 35, "3": 22, "4": 0, "5": 0, "6": 0, "7 to 126": 12}, "modes_that_carry_the_most_heat": [{"branch": 1, "at": "q = (0, 0, 1/5)", "equivalent_wavevectors": 2, "frequency_cm-1": 34, "speed_km_per_s": 4.1, "lifetime_ps": 180, "percent_of_heat": 6.2}, {"branch": 2, "at": "q = (0, 0, 1/5)", "equivalent_wavevectors": 2, "frequency_cm-1": 35, "speed_km_per_s": 4.2, "lifetime_ps": 170, "percent_of_heat": 6.2}, {"branch": 3, "at": "q = (0, 1/3, 0)", "equivalent_wavevectors": 2, "frequency_cm-1": 62, "speed_km_per_s": 6.2, "lifetime_ps": 62, "percent_of_heat": 5.9}, {"branch": 3, "at": "q = (1/3, 0, 0)", "equivalent_wavevectors": 2, "frequency_cm-1": 61, "speed_km_per_s": 6.1, "lifetime_ps": 52, "percent_of_heat": 4.9}, {"branch": 3, "at": "q = (0, 0, 1/5)", "equivalent_wavevectors": 2, "frequency_cm-1": 47, "speed_km_per_s": 5.5, "lifetime_ps": 79, "percent_of_heat": 4.8}, {"branch": 2, "at": "q = (1/3, 0, 0)", "equivalent_wavevectors": 2, "frequency_cm-1": 42, "speed_km_per_s": 4.1, "lifetime_ps": 110, "percent_of_heat": 4.8}, {"branch": 2, "at": "q = (1/3, 0, 1/5)", "equivalent_wavevectors": 4, "frequency_cm-1": 48, "speed_km_per_s": 3.6, "lifetime_ps": 90, "percent_of_heat": 4.7}, {"branch": 2, "at": "q = (0, 1/3, 1/5)", "equivalent_wavevectors": 4, "frequency_cm-1": 47, "speed_km_per_s": 3.6, "lifetime_ps": 79, "percent_of_heat": 4.1}], "heat_capacity_weighted_anharmonic_linewidth_percent_of_frequency": 0.67, "cubic_forces_at_classical_thermal_displacements_percent_of_harmonic": 11, "four_phonon_percent_of_heat_carrying_phonons_scattering": 3, "tunnelling_percent_of_conductivity": 3}, "ground_state": {"method": "r²SCAN", "program": "dft", "energy_above_hull_meV_per_atom": 0, "magnetic_order": "none"}, "notes_on_the_results": {"notes": ["The conductivity would be 3% higher without four-phonon scattering, and unchanged in the relaxation-time approximation.", "Our own correction for the longest sound waves, which phono3py's mesh samples poorly, gives 27% of the conductivity.", "The grains' walls are taken to scatter every phonon. The conductivity in grains includes 0.37 W/(m K) of tunnelling, which was calculated again with the walls' scattering added to the modes' widths. The values by axis within one grain include tunnelling.", "By the fitted force constants, the lowest optical mode at Γ is 83 cm⁻¹, with 92% of its kinetic energy on Sn (83% on Sn3); and the lowest mode of the waves that double the cell, at the zone-boundary point q = (1, 0, 0), is 68 cm⁻¹, moving the atoms mostly along a, with 69% of its kinetic energy on Sn (69% on Sn3), 17% on P and 14% on N. A mode can be low because its atoms are heavy, so these shares needn't show which atom is held most loosely.", "A separate calculation of its harmonic spectrum, by frozen waves, found no imaginary mode at its own wavevectors."]}, "run_times": {"this_property": ["Drawing of randomly displaced supercells: 7 s on 4 vCPUs (Intel Xeon).", "r²SCAN single point, 72 runs: from 6 s (126 atoms, 2 k-points) to 74 s (210 atoms, 4 k-points) on 16 vCPUs, summing to 28 min.", "r²SCAN single point, 2 runs (126 atoms, 1 k-point): 36 s each on 4 vCPUs (Intel Xeon).", "r²SCAN DFPT permittivity and Born charges with their ground state (42 atoms, 3×3×3 k-mesh, further k-points of its own for the field's response): 40 s on 16 vCPUs (Intel Xeon).", "phono3py and FourPhonon, phonon Boltzmann transport with three-phonon scattering and randomly sampled four-phonon processes, after a fit of force constants to given forces (42 atoms, 90 three-phonon q-points): 18 min on 16 vCPUs (AMD EPYC).", "Together these used 12 vCPU-hours."]}}